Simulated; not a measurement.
{"formula": "HfTiO4", "space_group": "I4_1/a", "property": "Seebeck coefficient against doping and temperature", "of": {"carriers": "electrons"}, "method": {"name": "Boltzmann equation at a constant relaxation time, on r²SCAN's bands with spin–orbit coupling", "program": "The DFT code and BoltzTraP2 26.3.1"}, "notes": ["BoltzTraP2 interpolated the bands from 163 k-points that symmetry leaves distinct, and misses further points near the edges by about 1 meV.", "Each mass is that of one parabolic band with as many electrons and the same conductivity or Seebeck coefficient.", "While one sign of carrier conducts, the coefficient depends on how the relaxation time changes with energy, and not on its length. The second set of values has scattering in proportion to the density of states, which in doped crystals missed measurements by more, nearly always falling short, and sometimes had the wrong sign.", "Doping only moves the Fermi level in the static crystal's bands, which is crude at 10²¹ per cm³. Phonon drag and polarons are left out, and whether the crystal can be so doped or so heated isn't calculated.", "The remaining notes are on the crystal's structure and ground state.", "In a wide-gap oxide of Ti, V, Nb, Ta, Mo or W, the gap in r²SCAN is typically 0 to 15% below the measured edge of absorption, by our tests."], "caution": "Some of these results are doubtful; see the notes after them.", "structure": {"origin_choice": 2, "cell": {"a": 4.944, "c": 10.421}, "sites": [["Hf", "4a", 0, 0.25, 0.125], ["Ti", "4b", 0, 0.25, 0.625], ["O", "16f", 0.1862, 0.0172, 0.2885]], "relaxed_in": "r²SCAN", "starting_structure": "a calculated one from the Alexandria database"}, "values": {"net_doping_per_cm3": [1e+18, 1e+19, 1e+20, 1e+21], "seebeck_coefficient_microvolt_per_K": {"300 K": [-750, -551, -353, -157], "600 K": [-815, -616, -418, -222], "900 K": [-849, -650, -452, -254]}, "seebeck_coefficient_with_scattering_by_density_of_states_microvolt_per_K": {"300 K": [-725, -526, -327, -125], "600 K": [-775, -576, -378, -179], "900 K": [-812, -614, -415, -217]}, "seebeck_coefficient_by_axis_microvolt_per_K": {"a": {"300 K": [-749, -551, -352, -156], "600 K": [-813, -615, -417, -220], "900 K": [-846, -648, -450, -251]}, "c": {"300 K": [-787, -590, -393, -209], "600 K": [-902, -704, -506, -311], "900 K": [-947, -749, -550, -352]}}, "conductivity_over_relaxation_time_1e18_per_ohm_m_s": {"300 K": [0.009, 0.09, 0.9, 9.0], "600 K": [0.0077, 0.077, 0.76, 7.3], "900 K": [0.0061, 0.06, 0.6, 5.8]}, "conductivity_over_relaxation_time_by_axis_1e18_per_ohm_m_s": {"a": {"300 K": [0.013, 0.13, 1.3, 13], "600 K": [0.011, 0.11, 1.1, 11], "900 K": [0.0088, 0.088, 0.88, 8.4]}, "c": {"300 K": [0.00026, 0.0026, 0.026, 0.3], "600 K": [0.00038, 0.0038, 0.038, 0.4], "900 K": [0.00046, 0.0046, 0.046, 0.48]}}, "fermi_level_above_the_conduction_band_bottom_eV": {"300 K": [-0.17, -0.11, -0.05, 0.03], "600 K": [-0.39, -0.27, -0.15, -0.02], "900 K": [-0.62, -0.45, -0.27, -0.08]}, "conductivity_mass_in_electron_masses": {"300 K": [3.1, 3.1, 3.1, 3.1], "600 K": [3.7, 3.7, 3.7, 3.9], "900 K": [4.7, 4.7, 4.7, 4.9]}, "seebeck_mass_in_electron_masses": {"300 K": [7.3, 7.3, 7.2, 6.5], "600 K": [6.0, 6.0, 6.0, 5.8], "900 K": [5.2, 5.2, 5.2, 5.0]}, "highest_power_factor_over_relaxation_time_1e10_W_per_m_K2_s": {"300 K": 22, "600 K": 36, "900 K": 37}, "doping_at_that_power_factor_per_cm3": {"300 K": 9e+20, "600 K": 1e+21, "900 K": 1e+21}, "seebeck_coefficient_at_that_power_factor_microvolt_per_K": {"300 K": -166, "600 K": -222, "900 K": -254}, "gap_of_these_bands_eV": 3.7}, "ground_state": {"method": "r²SCAN", "program": "dft", "energy_above_hull_meV_per_atom": 19, "magnetic_order": "none"}, "notes_on_the_results": {"notes": ["The bands have a gap of 3.70 eV, against a gap of 3.70 eV without spin–orbit coupling.", "Within 0.3 eV of their bottom, the conduction bands have minima at the zone-boundary point k = (0.5, 0.5, 0) (one valley, shared by 2 bands) and at Γ (one valley, 0.08 eV higher). Here k is in the reciprocal axes of the conventional cell. Valleys with a barrier of under 15 meV between them count as one.", "The values without an axis are for grains of all orientations side by side. It can conduct under 5% as well along c as it does at best, so the coefficient there is of little use.", "The highest power factor is sought among the dopings of 10¹⁷ to 10²¹ per cm³ that give the coefficient the carriers' own sign, and leave the Fermi level within 0.5 eV of the gap. At 600 and 900 K it is still rising at one of those limits."], "on_the_method": {"known_error": "In our only tests with gaps over 1 eV in r²SCAN, on three oxides and TiCoSb, whose gaps reach 2.2 eV, it fell short of all 14 measured coefficients, typically by a third."}}, "run_times": {"this_property": ["r²SCAN+SOC single point with band energies, 3 runs (12 atoms, 75 k-points): from 8 s (bands at 14 k-points) to 19 s (bands at 140 k-points) on 16 vCPUs (AMD EPYC), summing to 39 s.", "BoltzTraP2, band interpolation and Boltzmann transport (12 atoms, 11 bands, 163 irreducible k-points): 8 s on 4 vCPUs (Intel Xeon).", "BoltzTraP2, band interpolation and search for valleys (12 atoms, 11 bands, 163 irreducible k-points): 3 s on 4 vCPUs (Intel Xeon).", "Together these used 11 vCPU-minutes."]}}